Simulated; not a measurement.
{"formula": "TiSe2", "space_group": "P-3m1", "property": "relaxed structure and formation energy", "method": {"name": "r²SCAN+rVV10", "program": "dft", "known_error": "On layered crystals in our tests, it missed measured formation enthalpies by 0.08 eV per atom and volumes by 1.9% on average. Its competing phases and elements may have used any of our builds. Put on one zero, their energies agreed within 0.13 meV per atom in nine of ten, but about one magnetic run in fifty ended in another state."}, "notes": ["The hull is built from a list of measured and predicted phases of these elements, in the same method. Most of those were relaxed by a learned potential and then loosely by DFT, which in a few left the potential's cell as it was.", "In our tests the cohesive energies of 22 transition metals missed by 0.4 eV per atom on average, and a compound carries its elements' errors in proportion.", "The states at the Fermi level are averaged over about 0.1 eV.", "The formation energy is relative to ω-Ti (lower in r²SCAN+rVV10 than its usual form) and trigonal Se."], "structure": {"cell": {"a": 3.543, "c": 6.083}, "sites": [["Ti", "1a", 0, 0, 0], ["Se", "2d", "1/3", "2/3", 0.2501]], "relaxed_in": "r²SCAN+rVV10", "before_relaxation": {"source": "a guess, made by putting other elements into another crystal's structure, and relaxing or resizing it with learned potentials", "space_group": "P-3m1", "cell": {"a": 3.56, "c": 21.159}, "sites": [["Ti", "1a", 0, 0, 0], ["Ti", "2c", 0, 0, 0.3482], ["Se", "2d", "1/3", "2/3", 0.0722], ["Se", "2d", "1/3", "2/3", 0.4201], ["Se", "2d", "1/3", "2/3", 0.7239]]}}, "values": {"formation_energy_eV_per_atom": -1.304, "energy_above_hull_meV_per_atom": 0, "cohesive_energy_eV_per_atom": 4.74, "band_gap_eV": 0.0, "states_at_fermi_level_per_eV_per_atom": 0.18, "unenhanced_sommerfeld_coefficient_mJ_per_K2_per_mol_of_atoms": 0.42, "density_g_per_cm3": 5.17, "volume_Å3_per_atom": 22.05, "magnetic_order": "none", "dimensions_of_bonding": 2, "is_polar": false, "nearest_neighbours_Å": {"Ti–Se": 2.55}, "neighbours": {"Ti": "6 Se at 2.55 Å [TiSe₆ octahedron]", "Se": "3 Ti at 2.55 Å"}, "shortest_distances_of_other_pairs_Å": {"Ti–Ti": 3.54}, "lowest_mixture_of_other_formulas": [{"formula": "Ti13Se24", "space_group": "P-1", "share_of_atoms": 0.822, "formation_energy_eV_per_atom": -1.328, "structure_is_by_analogy": true}, {"formula": "TiSe3", "space_group": "P2_1/m", "share_of_atoms": 0.178, "formation_energy_eV_per_atom": -0.967, "structure_is_by_analogy": true}], "energy_above_that_mixture_meV_per_atom": -41}, "measured": ["Measured at an unlisted temperature: a = 3.548 Å and c = 5.998 Å (Angewandte Chemie (German Edition) 60, 68, 1948; COD 1537860). The relaxed volume is 1.1% larger. In the measured cell, the relaxed fractional coordinates put every atom within 0.01 Å of its measured place.", "The measured band gap is 0.074 eV, an indirect gap, above the charge-density-wave transition, at 300 K, by angle-resolved photoemission, on a single crystal, taken here to be of the form with space group P-3m1 (Watson et al., arXiv:1808.07141, 2018).", "The measured pressure of the first change of structure is about 15 GPa, to a cotunnite-type Pnma structure, at room temperature, by x-ray diffraction (Xia et al., arXiv:2202.06244, 2022).", "The measured elastic constants are C₁₁ = 120 GPa, C₁₂ = 42 GPa, C₃₃ = 39 GPa and C₄₄ = 14.3 GPa (quoted by Mora-Fonz et al., Journal of Materials Chemistry A, 2020).", "A measured gap includes the effects of vibrations and of spin–orbit coupling, which usually narrow it, and an optical one is lower again by the exciton's binding. Where the gap is indirect, a value that isn't said to be direct or indirect may be the lowest direct gap.", "Measured: band gap 0.07 eV.", "Measured: band gap 0.08 eV (1T, normal (undistorted) phase, single crystal, ARPES).", "Measured: band gap 0.07 eV (1T, normal state (1x1x1), 300 K, earlier equilibrium experiments).", "Measured: cohesive energy 4.49 eV per atom (heats of formation).", "Measured: density 5.26 g/cm³ (hexagonal).", "Measured: volume 21.80 Å³/atom (diffraction).", "Measured: volume 21.60 Å³/atom (diffraction)."], "notes_on_the_results": {"notes": ["DFT reaches this structure both by itself and after a learned potential has taken the relaxation's first steps. No distortion of lower symmetry was looked for, except any that an order of spins or orbitals brings, so the crystal may be unstable against one.", "The crystal's relaxation began in space group P-3m1 with 9 atoms in the primitive cell, and ended within 0.03 Å of a smaller cell in that group.", "Through its 6 Se, Ti shares edges with 6 Ti.", "The strongest bonds, judged by their lengths, form layers, and the shortest contact between those is Se–Se at 3.66 Å.", "Only estimates put some other structures of this formula higher, so one may still be lower. They rest on stored DFT results in the DFT code's r²SCAN, shifted by a fit to the scale of the DFT code's r²SCAN+rVV10. Only the shift depends on structures that a learned potential relaxed. The nearest is in space group C2/m, and is estimated to lie about 40 meV per atom higher.", "The relaxed crystal is itself among the listed phases, one from the Materials Project, and the Materials Project or the COD lists a sample in its space group.", "No lower state came from starting with parallel spins.", "It has no gap, as the valence and conduction bands overlap, by at least 0.38 eV."]}, "run_times": {"relaxation_and_ground_state": ["The learned potential PET-MAD, first guess at the structure, which DFT may not use (9 atoms): 13 s on 4 vCPUs (AMD EPYC).", "r²SCAN+rVV10 single point, 9 runs: from 5 s (3 atoms, 576 k-points, light settings) to 23 s (9 atoms, 98 k-points, spin-polarised) on 4 vCPUs (AMD EPYC), summing to 99 s.", "r²SCAN+rVV10 relaxation, 7 runs: from 5 s (9 atoms, 144 k-points, 3 steps) to 18 s (9 atoms, 144 k-points, spin-polarised, 6 steps) on 16 vCPUs (AMD EPYC), summing to 94 s.", "r²SCAN+rVV10 relaxation (3 atoms, 648 k-points, 5 steps): 9 s on 4 vCPUs (AMD EPYC).", "r²SCAN+rVV10 single point with band energies, 2 runs (3 atoms, 847 k-points): 6 s (bands at 26 k-points) and 9 s (bands at 348 k-points) on 4 vCPUs (AMD EPYC).", "r²SCAN+rVV10 single point with band energies (3 atoms, 847 k-points, bands at 1,356 k-points): 7 s on 16 vCPUs (AMD EPYC).", "Together these used 36 vCPU-minutes."]}}